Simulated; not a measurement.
{"material": "amorphous SiO₂/largely crystalline HfO₂ with an oxide layer of 50% Ba and 50% P", "family": "dipole layers between amorphous silica and largely crystalline hafnia", "design": {"dopant": "P", "codopant": "Ba", "share": 50}, "added_cations_1e14_per_cm2": {"Ba": 3.63, "P": 3.63}, "method": "Learned potentials made this structure. NEP89 quenched the two films, and PET-MAD relaxed them, and then, with every mass set to 25 u, melted the middle of the stack at 5000 K, held it at 3200 K for 4.5 ps, cooled it to 1400 K in 9 ps and then to 100 K, and relaxed it. r²SCAN at 500 eV (PAW, Γ point, dipole correction) then relaxed it for up to 12 steps, towards 0.12 eV/Å. Atoms tagged 0 stayed where the potentials put them, and those tagged 2 moved as one body. The undoped stacks' and crystalline oxides' values were calculated beforehand in the DFT code, with the same PAW files. A threshold shift is the vacuum step of a blank, which is the same stack with a layer of HfO₂, less this stack's. In trials with P alone, no chain of bonds joined the silica to the hafnia in 3 of 16 cells. The shift of such a cell is that of two separate faces with the oxide between them, and not of a bonded gate stack.", "check_against_measurements": "This method missed its check: for six elements, differences between mean shifts were 0.32 V off, where 0.25 was allowed and predicting no change gives 0.44. That supports a large change's direction, and not its size. The other quantities are unchecked. No measured shift was compared for Ba. No measured shift was compared for P.", "limits": "There is no silicon channel, gate metal or fixed charge, and the layer was put at the interface by hand. The potentials have no explicit long-range electrostatics. PET-MAD's energies favour large dipoles more than r²SCAN's do, so it probably exaggerates differences between layers. The slab's free faces can set its gap. The melt's height is fixed by an assumed volume for each oxide, which the added thickness mostly repeats.", "note": "This is one small glass. Its step scatters from glass to glass by 0.6 to 1.2 V, depending on the layer, so only the mean of many is a prediction. A state's shares are as the DFT code divides it among the atoms, and another division would give other shares.", "zero_of_the_shifts": "The blank only adds HfO₂ to HfO₂, which should shift nothing, yet its vacuum step lies 0.26 ± 0.05 V from that of the stack with no layer, for an unknown cause. So the zero of these shifts is unsure by about that much, and those from the blank were mostly more negative than the measured ones.", "threshold_shift_of_all_cells_V": {"mean": -0.84, "standard_error": 0.082, "cells": 128, "mean_from_the_stack_with_no_layer": -0.575}, "r2SCAN": {"vacuum_step_hafnia_less_silica_eV": -1.188, "slab_gap_eV": 3.496, "highest_filled_state_shares": {"Si": 0.05, "O": 0.94, "Hf": 0.0, "Ba": 0.01, "P": 0.0}, "lowest_empty_state_shares": {"Si": 0.0, "O": 0.4, "Hf": 0.58, "Ba": 0.0, "P": 0.01}, "threshold_shift_V": -0.834, "largest_force_left_eV_per_angstrom": 0.056, "dopants": {"Ba": {"effective_coordination_number": 4.81, "oxygen_bond_angstrom": 2.635, "share_of_its_oxygens_on_Si": 0.41, "share_of_its_oxygens_on_Hf": 0.47}, "P": {"effective_coordination_number": 3.92, "oxygen_bond_angstrom": 1.539, "share_of_its_oxygens_on_Si": 0.19, "share_of_its_oxygens_on_Hf": 0.62}}, "Si_O_Si_bridges": 44, "oxygens_on_one_Si": 8, "O_O_bonds": 0}, "structure_from_the_learned_potentials": {"cell_angstrom": [10.5, 10.5, 30.0], "elements": "Si O Si O Si O Si Si O O O Si O Si O O O Si O O O O Si O Si O O O O Si O O O O O O Si Si Si Si Si O O O O O Si O O O O O O O O O Si O O O Si Si O O O Si O Si O O Si Si O O Hf Hf O O Hf O Hf O O O O Hf Hf O Hf O Hf O O Hf O O O O O Hf O Hf O O O O Hf O O O O Hf O O Hf O O Hf Hf O O Hf O Hf Hf O Hf O O O Hf O O O Hf O O O O O O Hf Hf O Ba O O O Ba O P O O O Ba P O O P O O O P Ba O O", "tags": "0101000011111101111111011001100100101110100001111000001000010100110100101212211221211221122211122111212111112212111122111222121212212212221212221111111111111111111111", "positions_angstrom": [[3.743, 9.258, 7.285], [1.831, 6.938, 9.77], [0.996, 9.025, 6.443], [4.865, 3.607, 11.356], [5.669, 6.847, 7.451], [3.729, 0.395, 7.498], [1.188, 6.043, 6.124], [9.689, 3.949, 5.892], [7.674, 7.896, 10.759], [3.656, 1.504, 10.643], [7.688, 1.602, 13.267], [8.709, 0.841, 9.24], [2.862, 4.244, 10.012], [1.749, 5.444, 10.379], [6.398, 7.084, 8.876], [5.981, 3.631, 13.724], [4.443, 1.626, 13.081], [7.406, 2.962, 14.099], [0.346, 4.699, 9.932], [8.95, 9.772, 9.574], [3.439, 3.892, 13.766], [7.347, 2.652, 15.68], [3.985, 4.706, 6.245], [8.562, 9.93, 12.151], [2.756, 4.359, 15.156], [5.349, 4.508, 5.319], [6.988, 3.467, 7.153], [8.592, 1.55, 10.723], [0.532, 2.014, 17.478], [10.188, 5.199, 8.558], [9.614, 4.097, 7.52], [10.155, 7.924, 11.235], [8.946, 6.193, 8.842], [3.477, 3.138, 6.484], [1.002, 8.014, 13.513], [4.702, 2.614, 8.565], [4.661, 3.217, 12.942], [8.186, 5.501, 12.703], [4.008, 3.015, 10.054], [4.295, 1.884, 7.181], [7.684, 0.806, 11.882], [2.595, 9.152, 6.136], [4.532, 5.652, 7.496], [8.241, 4.316, 5.187], [0.747, 9.041, 8.054], [1.477, 5.87, 11.954], [0.387, 7.044, 12.407], [8.412, 4.079, 13.454], [9.604, 6.223, 13.03], [8.18, 1.117, 6.149], [0.695, 7.567, 5.777], [9.844, 1.242, 8.158], [0.072, 10.287, 5.955], [0.232, 5.026, 5.306], [1.473, 9.564, 10.504], [2.716, 5.594, 5.72], [6.854, 4.629, 6.002], [5.634, 1.477, 6.368], [7.288, 1.22, 8.56], [6.155, 0.536, 11.391], [9.772, 1.103, 6.507], [8.902, 8.894, 10.929], [5.046, 8.304, 6.948], [3.22, 8.6, 8.678], [7.718, 5.461, 11.118], [7.665, 6.573, 9.831], [6.85, 6.189, 6.511], [1.739, 8.561, 9.327], [0.929, 5.877, 7.735], [10.278, 2.436, 5.708], [4.544, 0.617, 11.774], [7.044, 1.832, 7.064], [6.893, 1.634, 20.551], [3.049, 3.089, 22.8], [8.698, 2.542, 17.232], [1.8, 6.581, 24.387], [5.903, 4.835, 24.81], [6.906, 4.985, 20.828], [3.295, 10.147, 20.553], [0.654, 4.832, 24.813], [1.801, 3.083, 24.386], [9.333, 6.606, 18.977], [8.298, 3.082, 22.801], [3.803, 4.814, 21.165], [7.072, 3.674, 18.128], [9.712, 8.331, 23.282], [7.05, 3.083, 24.387], [1.652, 4.71, 17.82], [2.998, 2.946, 20.777], [0.656, 8.332, 24.807], [4.463, 8.335, 23.282], [5.578, 10.085, 22.997], [1.23, 8.232, 17.76], [7.518, 5.49, 17.501], [1.166, 3.376, 20.112], [0.656, 1.334, 24.81], [8.297, 6.586, 22.8], [9.478, 1.377, 21.12], [9.81, 2.124, 15.454], [5.551, 8.324, 19.365], [3.097, 4.837, 24.759], [8.075, 6.623, 20.664], [0.326, 6.58, 22.997], [8.053, 0.891, 18.235], [4.482, 8.171, 21.063], [1.857, 1.077, 20.718], [8.069, 0.106, 20.221], [9.557, 8.045, 21.219], [0.328, 3.084, 22.996], [3.047, 10.082, 22.799], [1.942, 8.548, 20.76], [9.713, 4.831, 23.284], [1.58, 0.917, 15.345], [6.688, 6.736, 18.81], [0.321, 1.455, 19.553], [3.229, 9.108, 16.416], [8.348, 1.337, 24.758], [1.799, 10.082, 24.384], [0.291, 8.179, 19.716], [4.249, 1.384, 21.168], [5.974, 7.979, 15.119], [9.713, 1.334, 23.283], [5.905, 1.333, 24.812], [7.049, 6.584, 24.386], [7.905, 3.313, 20.754], [3.098, 8.333, 24.757], [3.053, 6.606, 20.56], [3.097, 1.335, 24.752], [7.236, 8.717, 20.374], [8.344, 4.834, 24.755], [4.463, 4.835, 23.283], [9.46, 4.927, 21.044], [8.348, 8.334, 24.759], [8.297, 10.085, 22.801], [0.002, 4.784, 19.158], [5.577, 3.084, 22.998], [3.048, 6.584, 22.8], [5.906, 8.336, 24.809], [3.512, 3.15, 18.753], [0.324, 10.082, 22.997], [10.035, 10.05, 19.401], [4.465, 1.333, 23.281], [7.051, 10.084, 24.388], [5.576, 6.586, 22.995], [3.671, 7.981, 14.025], [9.388, 4.621, 17.268], [5.056, 10.184, 19.231], [7.066, 6.345, 13.602], [0.217, 6.698, 15.798], [3.842, 9.788, 12.224], [3.154, 4.456, 17.978], [3.813, 5.616, 18.676], [1.42, 3.421, 15.459], [8.162, 6.914, 15.892], [1.268, 0.113, 12.595], [0.776, 2.034, 15.896], [3.537, 8.042, 18.69], [1.231, 6.238, 19.994], [6.826, 6.763, 15.11], [2.428, 10.262, 18.582], [6.219, 5.563, 15.905], [2.433, 5.887, 15.096], [2.616, 8.944, 17.76], [5.398, 1.666, 17.622], [9.344, 3.013, 19.233], [3.709, 4.086, 16.535]]}, "structure_after_r2SCAN": {"cell_angstrom": [10.5, 10.5, 30.0], "elements": "Si O Si O Si O Si Si O O O Si O Si O O O Si O O O O Si O Si O O O O Si O O O O O O Si Si Si Si Si O O O O O Si O O O O O O O O O Si O O O Si Si O O O Si O Si O O Si Si O O Hf Hf O O Hf O Hf O O O O Hf Hf O Hf O Hf O O Hf O O O O O Hf O Hf O O O O Hf O O O O Hf O O Hf O O Hf Hf O O Hf O Hf Hf O Hf O O O Hf O O O Hf O O O O O O Hf Hf O Ba O O O Ba O P O O O Ba P O O P O O O P Ba O O", "tags": "0101000011111101111111011001100100101110100001111000001000010100110100101212211221211221122211122111212111112212111122111222121212212212221212221111111111111111111111", "positions_angstrom": [[3.743, 9.258, 7.285], [1.851, 6.944, 9.738], [0.996, 9.025, 6.443], [5.092, 3.657, 11.182], [5.669, 6.847, 7.451], [3.729, 0.395, 7.498], [1.188, 6.043, 6.124], [9.689, 3.949, 5.892], [7.673, 7.917, 10.756], [3.692, 1.605, 10.684], [7.768, 1.648, 13.222], [8.709, 0.84, 9.226], [2.914, 4.277, 10.027], [1.778, 5.453, 10.355], [6.398, 7.084, 8.876], [6.174, 3.776, 13.6], [4.668, 1.767, 13.037], [7.593, 3.078, 13.959], [0.376, 4.698, 9.919], [8.923, 9.769, 9.53], [3.63, 4.128, 13.42], [7.612, 2.882, 15.55], [3.985, 4.706, 6.245], [8.619, 9.937, 12.122], [2.917, 4.52, 14.822], [5.349, 4.508, 5.319], [6.988, 3.467, 7.153], [8.656, 1.567, 10.693], [0.845, 2.187, 17.154], [10.188, 5.199, 8.558], [9.614, 4.097, 7.52], [10.183, 7.918, 11.084], [8.946, 6.193, 8.842], [3.477, 3.138, 6.484], [1.123, 8.167, 13.314], [4.702, 2.614, 8.565], [4.883, 3.345, 12.779], [8.315, 5.583, 12.611], [4.068, 3.07, 10.029], [4.295, 1.884, 7.181], [7.756, 0.823, 11.854], [2.595, 9.152, 6.136], [4.532, 5.652, 7.496], [8.241, 4.316, 5.187], [0.747, 9.041, 8.054], [1.527, 5.907, 11.913], [0.474, 7.137, 12.293], [8.616, 4.138, 13.283], [9.696, 6.355, 12.964], [8.18, 1.117, 6.149], [0.695, 7.567, 5.777], [9.844, 1.242, 8.158], [0.072, 10.287, 5.955], [0.232, 5.026, 5.306], [1.501, 9.588, 10.474], [2.716, 5.594, 5.72], [6.854, 4.629, 6.002], [5.634, 1.477, 6.368], [7.288, 1.22, 8.56], [6.235, 0.555, 11.343], [9.772, 1.103, 6.507], [8.921, 8.901, 10.888], [5.046, 8.304, 6.948], [3.22, 8.6, 8.678], [7.775, 5.478, 11.062], [7.678, 6.596, 9.816], [6.85, 6.189, 6.511], [1.74, 8.565, 9.318], [0.929, 5.877, 7.735], [10.278, 2.436, 5.708], [4.64, 0.723, 11.763], [7.044, 1.832, 7.064], [7.34, 1.818, 20.336], [3.469, 3.357, 22.414], [9.069, 2.695, 16.994], [2.22, 6.849, 24.001], [6.324, 5.104, 24.425], [7.305, 5.246, 20.548], [3.74, 10.408, 20.166], [1.074, 5.1, 24.427], [2.221, 3.351, 24.001], [9.721, 6.846, 18.6], [8.719, 3.351, 22.415], [4.232, 5.08, 20.764], [7.492, 3.852, 18.052], [10.132, 8.599, 22.897], [7.471, 3.352, 24.001], [1.979, 4.888, 17.434], [3.43, 3.209, 20.395], [1.076, 8.6, 24.421], [4.883, 8.603, 22.896], [5.998, 10.353, 22.611], [1.646, 8.524, 17.428], [7.87, 5.648, 17.274], [1.59, 3.629, 19.771], [1.076, 1.602, 24.424], [8.718, 6.854, 22.414], [9.93, 1.607, 20.785], [10.072, 2.163, 15.156], [5.975, 8.58, 18.995], [3.517, 5.105, 24.373], [8.468, 6.879, 20.319], [0.746, 6.848, 22.611], [8.408, 1.085, 17.968], [4.891, 8.426, 20.672], [2.311, 1.326, 20.335], [8.505, 0.303, 19.975], [9.958, 8.33, 20.844], [0.748, 3.352, 22.611], [3.467, 10.351, 22.413], [2.368, 8.808, 20.344], [10.133, 5.1, 22.898], [1.848, 0.982, 15.089], [7.076, 6.942, 18.539], [0.745, 1.678, 19.239], [3.58, 9.288, 15.973], [8.768, 1.605, 24.372], [2.219, 10.35, 23.998], [0.704, 8.421, 19.35], [4.68, 1.654, 20.775], [6.171, 8.149, 14.946], [10.133, 1.602, 22.897], [6.325, 1.602, 24.426], [7.469, 6.852, 24.0], [8.263, 3.558, 20.346], [3.518, 8.602, 24.371], [3.47, 6.854, 20.15], [3.517, 1.603, 24.366], [7.624, 8.936, 20.061], [8.765, 5.103, 24.369], [4.883, 5.103, 22.898], [9.85, 5.176, 20.662], [8.768, 8.602, 24.373], [8.717, 10.353, 22.416], [0.395, 5.011, 18.822], [5.997, 3.352, 22.612], [3.468, 6.852, 22.414], [6.326, 8.604, 24.424], [3.884, 3.379, 18.349], [0.744, 10.351, 22.611], [10.453, 10.293, 19.043], [4.885, 1.602, 22.895], [7.471, 10.352, 24.002], [5.997, 6.854, 22.61], [3.918, 7.917, 13.673], [9.722, 4.807, 16.952], [5.504, 10.438, 18.884], [7.175, 6.426, 13.468], [0.445, 7.041, 15.632], [3.89, 9.923, 12.195], [3.486, 4.667, 17.571], [4.136, 5.848, 18.235], [1.672, 3.48, 15.088], [8.386, 7.105, 15.655], [1.352, 0.257, 12.507], [1.044, 2.12, 15.584], [3.989, 8.302, 18.271], [1.644, 6.484, 19.606], [7.017, 6.931, 14.959], [2.934, 10.541, 18.146], [6.451, 5.743, 15.795], [2.52, 6.028, 14.794], [3.047, 9.199, 17.354], [5.728, 1.847, 17.242], [9.787, 3.219, 18.915], [3.979, 4.284, 16.114]]}, "run_times": ["melt and quench of 2 cells with the learned potential PET-MAD, 64 runs (166 atoms): 2,567 to 7,205 s each on 4 vCPUs (AMD EPYC, Intel Xeon).", "r²SCAN relaxation, 128 runs (166 atoms): 124 to 1,775 s each on 16 vCPUs (AMD EPYC, Intel Xeon).", "HSE06 single point, 4 runs (166 atoms): 391 to 830 s each on 16 vCPUs (AMD EPYC)."]}